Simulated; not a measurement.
{"formula": "La5Sn3C", "space_group": "P6_3/mcm", "property": "phonon-limited electrical resistivity", "method": {"name": "An attempt at harmonic phonons and their coupling to the electrons by linear response in r²SCAN, without spin–orbit coupling", "program": "dft", "known_error": "In our tests, several metals that have been made had an imaginary phonon in PBEsol, and of the 48 that didn't, three had one in r²SCAN."}, "notes": ["The run wasn't on the structure given, but on the one to which it relaxes again in r²SCAN without moments."], "caution": "The crystal's structure or ground state is in some doubt; see the notes after the results.", "values": {"resistivity_300K_microohm_cm": null}, "structure": {"cell": {"a": 9.503, "c": 7.036}, "sites": [["La", "4d", "1/3", "2/3", 0], ["La", "6g", 0.2126, 0, 0.25], ["Sn", "6g", 0.5858, 0, 0.25], ["C", "2b", 0, 0, 0]], "relaxed_in": "r²SCAN", "starting_structure": "a calculated one from the Materials Project"}, "ground_state": {"method": "r²SCAN", "program": "dft", "energy_above_hull_meV_per_atom": 47, "magnetic_order": "ferromagnetic"}, "notes_on_the_results": {"notes": ["No value is given. The ground state has moments, which a run in PBEsol didn't keep, and this calculation is of the crystal without them.", "In r²SCAN it has an imaginary harmonic phonon, of 5.5i meV at q = (0.5, 0, 0) in the reciprocal axes of the cell that is given. The crystal may distort, or be held by its atoms' own motion, or the functional may be wrong. In that phonon, Sn has 51% of the atoms' mean square displacement and La 46%. That displacement is 57% along c and 43% in the plane of a and b. Of the mean square motion between Sn and its nearest neighbours (La), 1% is along the bonds and the rest across them.", "The remaining notes are on the crystal's structure and ground state.", "DFT often gives a metal weak moments that the real one lacks, so this one's may not be real."]}, "run_times": {"this_property": ["r²SCAN single point, 2 runs (18 atoms): 19 s (36 k-points) and 39 s (189 k-points) on 4 vCPUs (AMD EPYC).", "r²SCAN relaxation (18 atoms, 96 k-points, 4 steps): 15 s on 16 vCPUs (AMD EPYC).", "r²SCAN DFPT electron–phonon coupling with its ground state, Boltzmann resistivity and Eliashberg equations, stopped early after an imaginary phonon (18 atoms, 4×4×4 k-mesh, 2×2×2 q-mesh): 5.1 min on 60 vCPUs (Intel Xeon).", "Together these used 5.2 vCPU-hours."]}}